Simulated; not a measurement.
{"formula": "Mn3SnN", "space_group": "Pm-3m", "property": "magnetic ground state among collinear orders", "method": {"name": "r²SCAN", "program": "dft", "known_error": "On metals of V to Ni other than oxides and halides in our tests, it told rightly whether a magnet has a net moment or is an antiferromagnet in 82 of 96, made strong magnets' net moments 14% too large on average, and gave moments to 13 of 22 that have no magnetic order. Its competing phases and elements may have used one too. Put on one zero, their energies agreed within 0.13 meV per atom in nine of ten, but about one magnetic run in fifty ended in another state."}, "notes": ["The moments are spins alone, and a site's is that within a sphere whose radius is about 0.4 of its atom's shortest bond.", "The values with spin–orbit coupling rest on a further run, with no atom moved and the spins started along c. All the others leave it out.", "r²SCAN can give a metal moments that are too large, or that the real one lacks, and can choose the wrong order.", "r²SCAN's large moments on Mn made several metals' volumes over 5% too large in our tests."], "caution": "Some of these results are doubtful; see the notes after them.", "values": {"magnetic_order": "antiferromagnetic", "kind_of_order_is_decided_in_this_method": false, "net_moment_μB_per_formula_unit": 0.0, "site_moments_μB": {"Mn": [3.17, -3.17]}, "with_spin_orbit": {"sizes_of_spin_moments_μB": {"Mn": 3.17}}, "without_it_on_the_same_k_points": {"sizes_of_spin_moments_μB": {"Mn": 3.17}}, "list_of_orders": [{"order": "spins opposed in 2/3 of the Mn–Mn pairs at 2.90 Å and none of the bridged Mn–Mn pairs at 4.10 Å", "energy_meV_per_magnetic_atom": -189}, {"order": "the ground state's order (spins opposed in half of the Mn–Mn pairs at 2.90 Å and all of the bridged Mn–Mn pairs at 4.10 Å)", "energy_meV_per_magnetic_atom": -184}, {"order": "spins opposed in 2/3 of the Mn–Mn pairs at 2.90 Å and 1/3 of the bridged Mn–Mn pairs at 4.10 Å", "energy_meV_per_magnetic_atom": -122}, {"order": "parallel spins", "energy_meV_per_magnetic_atom": 0}]}, "measured": ["Measured: saturation moment per atom 0.396 μB (perovskite, ferromagnetic, per Mn atom)."], "structure": {"cell": {"a": 4.087}, "sites": [["Mn", "3c", 0, 0.5, 0.5], ["Sn", "1a", 0, 0, 0], ["N", "1b", 0.5, 0.5, 0.5]], "relaxed_in": "r²SCAN", "starting_structure": "a calculated one from the Materials Project"}, "ground_state": {"method": "r²SCAN", "program": "dft", "energy_above_hull_meV_per_atom": 0}, "notes_on_the_results": {"notes": ["By their coarse meshes of k-points, the list's energies can be several meV off.", "The magnetic order is undecided, since the lowest states are too close to rank with confidence. One of them has a net moment of 3.6 μB per formula unit, and the values are for another. Spins are opposed in half of the Mn–Mn pairs at 2.89 Å and in all at 4.09 Å. The spins form alternating (111) layers, 2.4 Å apart. The pairs that N bridges at over 140° are Mn–N–Mn at 4.09 Å (180°), all opposed.", "This is the lowest state found from five collinear starts. The list's distances and energies, per Mn, are from rougher runs with fewer k-points, on the structure relaxed from parallel spins. With the two compared states relaxed and with the full k-points, this state lies 195 meV per Mn below parallel spins. The order that is lowest in the list ends 2.3 meV per Mn above this one. The list leaves out further states, from −48 up.", "By our own fit to the orders' energies, the Mn–Mn pairs at 2.90 Å favour opposed spins, yet this order has half of them parallel. So a non-collinear order, which this search leaves out, may be lower.", "In its magnetic order, a distortion strains the crystal by up to 2.7%, which is averaged out in the structure that is given."]}}